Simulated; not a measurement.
{"formula": "ZrO2", "space_group": "P2_1/c", "property": "point defect", "of": {"defect": "interstitial Li"}, "method": {"name": "r²SCAN supercell at one k-point, searched from several starting structures in PBEsol, corrected for its size, and set against HSE06's band edges, with the energies of the states that are stable or nearly so from a larger supercell of 144 atoms", "program": "VASP 6.6.1, with our DFT code for the band edges and the permittivity, and pydefect 0.10.1 for the correction", "known_error": "This sort of defect wasn't checked systematically, but donors' levels deeper than 0.1 eV were 0.4 eV from measured ones on average, and anion vacancies' 0.6 eV; formation energies were 0.5 eV off for Schottky and Frenkel pairs, nearly all in halides, and a like calculation of neutral oxygen vacancies was 0.8 eV off; those tests had no larger supercell."}, "notes": ["Charges from +1 to −1 were calculated, in a supercell of 72 atoms whose images lie 9.6 Å apart. There, at one mean-value k-point, away from Γ, VASP relaxed 16 defect structures with PBEsol, and then, with r²SCAN, the best at each charge that the defect held. A relaxation stops, often at its first step in the second functional, once it is predicted to gain under 4 meV more in the first or 8 meV in the second, and that gain is counted. One that runs out of steps may have up to 50 meV left. The size correction (after Kumagai and Oba) uses a static permittivity of 17 to 23 by axis.", "Only its likeliest places were calculated, so a lower one may have been missed. Only the nearest neighbours are listed, so longer bonds may be left out. HSE06 often makes so wide a gap too narrow, by a few tenths of an eV or, in the widest, by over 2 eV, so levels may lie further from one edge or both than is given, and one just inside the true gap may be missed. The edges' error also passes into the formation energies of charged states, and of those with a shallow or localised carrier.", "The remaining notes are on the crystal's structure and ground state.", "The gap in r²SCAN is typically 20 to 30% too narrow, by our tests."], "caution": "Some of these results are doubtful; see the notes after them.", "structure": {"cell": {"a": 5.154, "b": 5.225, "c": 5.332, "beta": 99.41}, "sites": [["Zr", "4e", 0.2239, 0.0422, 0.2903], ["O", "4e", 0.0503, 0.7427, 0.5222], ["O", "4e", 0.4313, 0.1674, 0.6551]], "relaxed_in": "r²SCAN", "starting_structure": "a measured one from the Crystallography Open Database"}, "values": {"host_band_gap_eV": 5.21, "stable_charges": null, "transition_levels": [{"charges": "+1/0", "above_valence_band_eV": null, "below_conduction_band_eV": null}], "formation_energy_with_fermi_level_at_valence_band_top_eV": {"+1": -3.29, "0": null}, "formation_energy_with_fermi_level_in_mid_gap_eV": -0.69, "growth_for_these_energies": {"favours_the_defect": "most", "chemical_potentials_from_elements_at_0_K_eV": {"Li": -0.55}, "in_equilibrium_with": ["solid ZrO (structure by analogy)", "solid Li₂ZrO₃ from the Materials Project"]}, "unpaired_electrons": {"+1": 0, "0": 1}}, "ground_state": {"method": "r²SCAN", "program": "our DFT code", "energy_above_hull_meV_per_atom": 0, "magnetic_order": "none"}, "notes_on_the_results": {"notes": ["Aligned by the mean electrostatic potential, HSE06's valence-band top lies 0.70 eV below r²SCAN's, and its conduction-band bottom 0.36 eV above r²SCAN's, whose gap is 4.15 eV with the supercell's settings. Unless it is said below, a deep level stays put while those edges move, so its depth changes by that edge's shift.", "With r²SCAN, VASP also relaxed the states that are stable or nearly so in a larger supercell, of 144 atoms whose images lie 12.5 Å apart, and corrected them likewise. That changed their energies by −0.01 eV at +1, −0.01 eV at 0 with the electron trapped and −0.07 eV at −1. The results include those changes, while the structures, the relaxation that follows a capture and any other state's energy are the first cell's. Counting from the valence-band top, the first cell alone gave (+1/0) at 4.79 eV; (0/−1) unsettled at 5.08 eV. Not all of that is settled.", "At a charge of +1, it has 4 O at 1.81 to 2.05 Å. At a charge of −1, it has 4 O at 1.83 to 2.04 Å. At a charge of 0 the defect has the localised electron. 41% of its orbital is on one Zr, with 24% in all on three more Zr nearby. The first Zr's 7 bonds to O, of 2.01 to 2.34 Å, change by between −0.02 and +0.07 Å.", "From its element at 0 K, whatever else that would form, it costs 0.55 eV less.", "The following capture's numbers are only for information, and aren't settled, since the energy of one of its two charges isn't. At a charge of 0 the defect can capture a hole from the valence-band top, which frees 4.80 eV. The atoms then move, by 1.4 amu^½ Å in mass-weighted distance, and give 0.63 eV to phonons, so the emission peaks at 4.17 eV. Of that relaxation, 0.29 eV is the correction for the cell's size, mostly for the ions' polarisation beyond it. The motion and its forces are only those within the cell. By the forces that set off that motion, the phonons' mean energy is 69 meV, and so the Huang–Rhys factor is 9.1. That makes the band 0.49 eV wide at half its height in the cold, and 0.53 eV at 300 K. The two states' parabolas cross 6.9 eV up, which is the classical barrier to capture without light. Any error in HSE06's gap passes into these energies.", "At a charge of 0 the electron is loosely trapped. In our tests such ones came out up to 1.1 eV deeper than in HSE06, so that charge's energy and levels aren't settled. A charge more negative than 0 would be unusual for this defect, and isn't counted. Its last electrons may be trapped on the host's atoms beside it. Whether a charge more negative than 0 is stable isn't known, since that turns on an energy that this method can't give.", "These numbers aren't settled, and are only for information. The charges that came out stable are +1, 0 and −1. With the Fermi level at the valence-band top, the formation energy came out at 1.51 eV at a charge of 0 and 6.52 eV at −1. A localised carrier's energy is from an orbital of the distorted cell without it, and moves with its band edge from r²SCAN to HSE06. Counted from the valence-band top, the runs put the level (+1/0) at 4.80 eV and the level (0/−1) at 5.02 eV.", "O₂ is taken as no richer than at 1000 K and 1 bar, and all else is at 0 K. With the Fermi level less than 3.29 eV above the valence-band top its energy is below zero, so it would form until it had pushed the Fermi level back."]}, "run_times": {"this_property": ["Our DFT code, r²SCAN single point (12 atoms, 72 k-points): 8 s on 4 vCPUs (AMD EPYC).", "Our DFT code, HSE06 single point with band energies (12 atoms, 40 k-points, bands at 5 k-points): 29 s on 16 vCPUs (AMD EPYC).", "Our DFT code, r²SCAN single point with band energies (12 atoms, 126 k-points, bands at 4 k-points): 7 s on 4 vCPUs (AMD EPYC).", "Our DFT code, r²SCAN DFPT Γ-point phonons, permittivity and Born charges with their ground state (12 atoms, 72 k-points, further k-points of its own for the field's response): 28 s on 16 vCPUs (Intel Xeon).", "pydefect, finite-size charge corrections, 26 runs: 2 to 4 s each on 4 vCPUs, summing to 60 s.", "Its runs, timed or not, include those on the perfect crystal, and any on an element, but not those behind its hull of competing phases."]}}